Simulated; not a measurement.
{"material": "amorphous SiO₂/largely crystalline HfO₂ with an oxide layer of 50% Dy and 50% Zr, at 3.6×10¹⁴ cations/cm²", "family": "thinner and thicker dipole layers between amorphous silica and largely crystalline hafnia", "design": {"dopant": "Dy", "codopant": "Zr", "share": 50, "cations": 4}, "added_cations_1e14_per_cm2": {"Dy": 1.81, "Zr": 1.81}, "method": "Learned potentials made this structure. NEP89 quenched the two films, and PET-MAD relaxed them, and then, with every mass set to 25 u, melted the middle of the stack at 5000 K, held it at 3200 K for 4.5 ps, cooled it to 1400 K in 9 ps and then to 100 K, and relaxed it. r²SCAN in our DFT code at 500 eV (PAW, Γ point, dipole correction) then relaxed it for up to 12 steps, towards 0.12 eV/Å. Atoms tagged 0 stayed where the potentials put them, and those tagged 2 moved as one body. The undoped stacks' and crystalline oxides' values were calculated beforehand in our DFT code, with the same PAW files. A threshold shift is the vacuum step of a blank, which is the same stack with a layer of HfO₂, less this stack's. The learned potential is poor for open 4f shells, so it melted Y in place of Dy, and only the DFT relaxation tells the two apart. There Dy is trivalent, with its 4f electrons held in the core, so their levels are left out of the gap. The blank's layer has as many cations as this one. What HSE06 adds to the blank is taken from a blank with eight. No cell was tested for whether bonds still join the silica to the hafnia.", "check_against_measurements": "At this dose the method failed its check. With La, Al and Y, mean shifts from the blank were 0.165 V off, where predicting no shift gives 0.166, though the three came out in the measured order. From the stack with no layer, which wasn't the check's zero, they were 0.05 V off. The measured values were interpolated or scaled from other doses, and the other elements and quantities are unchecked at this one. Measured with Dy alone, in other stacks: about −0.25 V from a 1 nm cap, of which an unknown share reached the interface (Van Elshocht et al., Journal of Vacuum Science and Technology B 27, 209, 2009). No measured shift was compared for Zr.", "limits": "There is no silicon channel, gate metal or fixed charge, and the layer was put at the interface by hand. The potentials have no explicit long-range electrostatics. PET-MAD's energies favour large dipoles more than r²SCAN's do, so it probably exaggerates differences between layers. The slab's free faces can set its gap. The melt's height is fixed by an assumed volume for each oxide, which the added thickness mostly repeats.", "note": "This is one small glass. Its step scatters from glass to glass by 0.6 to 1.2 V, depending on the layer, so only the mean of many is a prediction. A state's shares are as our DFT code divides it among the atoms, and another division would give other shares.", "caution": "Some of these results are doubtful; see the notes after them.", "zero_of_the_shifts": "The blank only adds HfO₂ to HfO₂, which should shift nothing, yet its vacuum step lies 0.21 ± 0.05 V from that of the stack with no layer, for an unknown cause. So the zero of these shifts is unsure by about that much, and those from the blank were mostly more negative than the measured ones. This layer's mean shift is negative from the blank and positive from the stack with no layer, so the calculation doesn't show which way it moves a threshold.", "threshold_shift_of_all_cells_V": {"mean": -0.064, "standard_error": 0.065, "cells": 128, "mean_from_the_stack_with_no_layer": 0.15}, "r2SCAN": {"vacuum_step_hafnia_less_silica_eV": -2.554, "slab_gap_eV": 3.349, "highest_filled_state_shares": {"Si": 0.03, "O": 0.96, "Hf": 0.0, "Dy": 0.01, "Zr": 0.0}, "lowest_empty_state_shares": {"Si": 0.0, "O": 0.39, "Hf": 0.61, "Dy": 0.0, "Zr": 0.0}, "threshold_shift_V": 1.887, "largest_force_left_eV_per_angstrom": 0.112, "dopants": {"Dy": {"effective_coordination_number": 5.1, "oxygen_bond_angstrom": 2.28, "share_of_its_oxygens_on_Si": 0.44, "share_of_its_oxygens_on_Hf": 0.67}, "Zr": {"effective_coordination_number": 5.19, "oxygen_bond_angstrom": 2.07, "share_of_its_oxygens_on_Si": 0.25, "share_of_its_oxygens_on_Hf": 0.75}}, "Si_O_Si_bridges": 43, "oxygens_on_one_Si": 10, "O_O_bonds": 0}, "structure_from_the_learned_potentials": {"cell_angstrom": [10.5, 10.5, 28.0], "elements": "Si O Si O O O O O O Si O O Si O O O Si O O O Si O O O Si O O O O O Si O Si Si Si Si Si Si O O O O O Si Si O O O Si O O Si O Si Si O O Si O Si O O O O Si O O O O O Si O O O O Hf O O O O Hf O O Hf O Hf Hf O O O O O Hf O Hf O Hf O Hf Hf Hf O Hf O Hf O Hf O Hf O O Hf O O Hf O Hf O O O O O O Hf Hf Hf Hf O O O O Hf O O O O O O O O O Hf O O O Dy O O O O O Zr Zr O Dy", "tags": "11010110011110111000000011111010111100011100100100101001100110111001000112222112122212121111211211121212221122211211221112111221122222221111221211111111111", "positions_angstrom": [[10.143, 2.714, 10.82], [7.007, 2.132, 13.23], [9.562, 9.841, 6.661], [10.358, 7.041, 12.103], [8.583, 8.67, 6.053], [0.135, 1.532, 11.831], [2.781, 2.026, 11.862], [3.155, 3.699, 8.216], [9.185, 4.072, 5.956], [3.787, 6.624, 11.05], [4.81, 3.373, 12.84], [5.908, 7.146, 17.095], [7.711, 7.998, 9.899], [2.905, 9.26, 7.948], [3.16, 0.022, 10.138], [6.393, 2.892, 10.613], [2.693, 9.07, 9.586], [1.441, 1.63, 7.652], [7.373, 2.01, 6.136], [2.531, 6.176, 7.666], [7.741, 3.559, 6.587], [5.068, 5.57, 7.946], [2.299, 7.861, 5.725], [6.284, 1.317, 8.407], [3.532, 0.653, 11.557], [0.957, 2.92, 9.85], [9.173, 8.59, 10.319], [5.238, 6.324, 11.685], [7.536, 10.092, 12.853], [8.574, 0.166, 7.678], [6.612, 8.868, 12.395], [7.752, 3.458, 8.243], [3.858, 9.353, 13.943], [7.317, 2.377, 9.368], [5.835, 2.383, 12.05], [7.741, 0.799, 13.868], [7.122, 0.737, 7.151], [2.515, 6.272, 6.048], [0.587, 4.054, 7.671], [2.917, 8.183, 14.436], [5.138, 0.942, 11.738], [3.452, 5.395, 10.07], [2.121, 0.061, 5.748], [1.067, 1.28, 6.083], [6.828, 6.188, 11.851], [4.037, 5.784, 5.571], [10.129, 0.573, 5.748], [1.251, 8.668, 10.249], [3.575, 5.255, 8.5], [0.416, 9.106, 7.173], [9.809, 3.985, 11.729], [7.108, 8.424, 6.752], [7.252, 4.93, 12.731], [5.492, 5.781, 6.385], [1.964, 9.177, 6.622], [6.589, 8.856, 10.759], [5.219, 8.865, 13.193], [1.657, 3.068, 8.388], [7.347, 8.009, 8.311], [0.148, 0.594, 13.101], [7.566, 6.438, 10.415], [6.373, 9.893, 6.592], [3.756, 7.964, 10.133], [2.732, 6.591, 12.229], [10.496, 8.429, 11.314], [0.985, 2.749, 5.374], [1.237, 5.369, 5.5], [8.787, 2.066, 10.056], [6.233, 7.219, 6.119], [6.572, 4.59, 6.059], [0.334, 4.105, 6.071], [7.341, 7.457, 12.796], [9.355, 0.945, 14.068], [2.372, 8.115, 20.806], [0.609, 3.182, 22.621], [4.121, 7.001, 21.093], [5.866, 5.595, 20.607], [0.619, 2.576, 19.076], [4.095, 7.324, 18.989], [7.625, 0.375, 22.558], [5.845, 8.458, 18.589], [4.117, 3.186, 22.619], [0.615, 0.372, 22.564], [4.115, 1.75, 21.094], [1.247, 1.076, 14.329], [0.621, 6.998, 21.099], [9.311, 3.398, 18.623], [7.613, 3.184, 22.617], [7.72, 2.022, 18.98], [5.828, 4.588, 16.859], [0.627, 7.829, 18.799], [4.384, 9.748, 18.063], [9.363, 4.334, 22.194], [1.917, 10.235, 17.198], [5.843, 3.335, 18.513], [2.359, 0.338, 20.609], [9.214, 8.65, 18.476], [4.101, 5.608, 15.175], [2.914, 2.673, 13.715], [2.363, 4.333, 22.194], [2.57, 8.762, 18.393], [5.865, 2.866, 20.799], [0.606, 1.005, 16.36], [4.113, 5.625, 22.56], [0.611, 1.748, 21.092], [4.127, 8.433, 22.621], [7.691, 5.877, 17.123], [9.434, 2.239, 16.926], [5.866, 4.335, 22.188], [7.62, 8.434, 22.619], [5.871, 8.118, 20.798], [4.118, 5.915, 17.204], [9.794, 5.036, 17.619], [9.364, 5.594, 20.613], [2.435, 3.365, 18.573], [0.57, 6.261, 15.016], [9.374, 9.586, 22.19], [9.374, 8.116, 20.806], [7.55, 4.482, 18.64], [0.125, 9.585, 12.526], [2.524, 7.41, 16.97], [0.626, 8.431, 22.626], [4.19, 10.305, 15.213], [7.832, 0.879, 17.199], [0.623, 6.402, 16.964], [7.616, 1.75, 21.088], [5.874, 9.583, 22.189], [7.926, 5.205, 15.318], [3.996, 2.032, 18.884], [5.868, 0.341, 20.607], [7.612, 5.627, 22.566], [7.621, 7.001, 21.093], [4.118, 0.375, 22.563], [2.362, 2.862, 20.809], [9.369, 0.341, 20.603], [2.357, 5.59, 20.611], [1.907, 4.257, 13.793], [7.666, 7.333, 19.017], [2.137, 2.224, 16.887], [2.08, 4.992, 17.419], [0.615, 5.623, 22.571], [2.372, 9.584, 22.195], [9.694, 10.236, 17.243], [9.363, 2.868, 20.801], [3.084, 10.182, 12.778], [9.501, 5.442, 13.222], [9.207, 7.432, 16.942], [7.389, 9.737, 18.246], [4.209, 2.532, 15.282], [5.928, 1.781, 17.217], [7.24, 0.533, 15.357], [2.453, 6.263, 14.126], [4.019, 1.049, 16.714], [4.179, 4.515, 18.713], [5.951, 4.249, 14.619]]}, "structure_after_r2SCAN": {"cell_angstrom": [10.5, 10.5, 28.0], "elements": "Si O Si O O O O O O Si O O Si O O O Si O O O Si O O O Si O O O O O Si O Si Si Si Si Si Si O O O O O Si Si O O O Si O O Si O Si Si O O Si O Si O O O O Si O O O O O Si O O O O Hf O O O O Hf O O Hf O Hf Hf O O O O O Hf O Hf O Hf O Hf Hf Hf O Hf O Hf O Hf O Hf O O Hf O O Hf O Hf O O O O O O Hf Hf Hf Hf O O O O Hf O O O O O O O O O Hf O O O Dy O O O O O Zr Zr O Dy", "tags": "11010110011110111000000011111010111100011100100100101001100110111001000112222112122212121111211211121212221122211211221112111221122222221111221211111111111", "positions_angstrom": [[10.126, 2.691, 10.771], [7.084, 2.147, 13.131], [9.562, 9.841, 6.661], [10.43, 7.029, 12.018], [8.583, 8.67, 6.053], [0.125, 1.457, 11.706], [2.804, 2.001, 11.81], [3.155, 3.699, 8.216], [9.185, 4.072, 5.956], [3.839, 6.705, 10.966], [4.848, 3.394, 12.736], [5.927, 7.27, 16.813], [7.779, 8.013, 9.862], [2.905, 9.26, 7.948], [3.241, 0.096, 10.016], [6.404, 2.943, 10.552], [2.754, 9.12, 9.558], [1.441, 1.63, 7.652], [7.373, 2.01, 6.136], [2.531, 6.176, 7.666], [7.741, 3.559, 6.587], [5.068, 5.57, 7.946], [2.299, 7.861, 5.725], [6.284, 1.317, 8.407], [3.595, 0.663, 11.459], [0.954, 2.941, 9.844], [9.242, 8.596, 10.271], [5.257, 6.417, 11.681], [7.737, 10.121, 12.699], [8.574, 0.166, 7.678], [6.755, 8.904, 12.343], [7.752, 3.458, 8.243], [3.962, 9.397, 13.799], [7.316, 2.367, 9.338], [5.888, 2.401, 11.977], [7.84, 0.819, 13.741], [7.122, 0.737, 7.151], [2.515, 6.272, 6.048], [0.587, 4.054, 7.671], [3.113, 8.193, 14.365], [5.191, 0.962, 11.692], [3.496, 5.416, 10.071], [2.121, 0.061, 5.748], [1.067, 1.28, 6.083], [6.846, 6.225, 11.783], [4.037, 5.784, 5.571], [10.129, 0.573, 5.748], [1.326, 8.718, 10.231], [3.575, 5.255, 8.5], [0.416, 9.106, 7.173], [9.792, 3.922, 11.729], [7.108, 8.424, 6.752], [7.242, 4.94, 12.624], [5.492, 5.781, 6.385], [1.964, 9.177, 6.622], [6.663, 8.871, 10.72], [5.406, 8.973, 13.194], [1.657, 3.068, 8.388], [7.347, 8.009, 8.311], [0.226, 0.582, 13.0], [7.61, 6.454, 10.37], [6.373, 9.893, 6.592], [3.859, 8.023, 10.04], [2.718, 6.785, 12.078], [10.569, 8.43, 11.258], [0.985, 2.749, 5.374], [1.237, 5.369, 5.5], [8.774, 2.035, 10.028], [6.233, 7.219, 6.119], [6.572, 4.59, 6.059], [0.334, 4.105, 6.071], [7.428, 7.462, 12.746], [9.461, 0.963, 14.029], [2.389, 8.211, 20.531], [0.626, 3.277, 22.346], [4.138, 7.097, 20.818], [5.883, 5.69, 20.332], [0.633, 2.637, 18.806], [4.128, 7.414, 18.734], [7.642, 0.47, 22.283], [5.864, 8.549, 18.31], [4.134, 3.281, 22.344], [0.632, 0.468, 22.289], [4.131, 1.846, 20.82], [1.354, 1.118, 14.157], [0.638, 7.094, 20.824], [9.332, 3.485, 18.358], [7.629, 3.28, 22.342], [7.744, 2.117, 18.735], [5.873, 4.737, 16.67], [0.639, 7.922, 18.581], [4.401, 9.835, 17.803], [9.38, 4.43, 21.919], [1.924, 10.353, 17.006], [5.869, 3.439, 18.259], [2.376, 0.434, 20.334], [9.23, 8.748, 18.237], [4.108, 5.655, 14.969], [2.955, 2.769, 13.6], [2.379, 4.429, 21.92], [2.585, 8.87, 18.155], [5.881, 2.962, 20.524], [0.599, 1.096, 16.13], [4.13, 5.721, 22.286], [0.627, 1.844, 20.817], [4.144, 8.529, 22.346], [7.717, 5.979, 16.906], [9.427, 2.337, 16.666], [5.882, 4.431, 21.914], [7.637, 8.53, 22.344], [5.888, 8.214, 20.523], [4.13, 6.017, 16.963], [9.811, 5.14, 17.401], [9.38, 5.69, 20.339], [2.438, 3.462, 18.298], [0.572, 6.359, 14.832], [9.39, 9.682, 21.915], [9.391, 8.212, 20.531], [7.581, 4.568, 18.418], [0.197, 9.551, 12.508], [2.522, 7.508, 16.763], [0.642, 8.526, 22.352], [4.182, 10.496, 14.972], [7.854, 0.957, 16.979], [0.628, 6.514, 16.761], [7.633, 1.846, 20.813], [5.89, 9.679, 21.914], [7.999, 5.25, 15.141], [4.005, 2.123, 18.625], [5.885, 0.437, 20.332], [7.628, 5.722, 22.291], [7.637, 7.097, 20.819], [4.134, 0.47, 22.288], [2.379, 2.958, 20.534], [9.386, 0.436, 20.328], [2.374, 5.686, 20.336], [1.943, 4.349, 13.617], [7.675, 7.411, 18.756], [2.122, 2.337, 16.618], [2.083, 5.094, 17.186], [0.632, 5.719, 22.296], [2.389, 9.679, 21.92], [9.717, 10.339, 17.055], [9.38, 2.964, 20.526], [3.152, 10.057, 12.558], [9.491, 5.469, 13.13], [9.227, 7.548, 16.702], [7.414, 9.831, 18.049], [4.255, 2.705, 15.184], [5.976, 1.886, 16.982], [7.254, 0.477, 15.181], [2.44, 6.355, 13.932], [4.033, 1.164, 16.517], [4.185, 4.595, 18.454], [5.954, 4.343, 14.458]]}, "notes_on_the_results": {"known_limit": "Where our DFT code holds a lanthanide's 4f shell in the core, it uses pslibrary's PAW files with an added f projector. That projector was set by agreement with VASP, so a repeat in VASP isn't wholly independent. "}, "run_times": ["melt and quench of 2 cells with the learned potential PET-MAD, 64 runs (155 atoms): 1,913 to 5,503 s each on 4 vCPUs (AMD EPYC, Intel Xeon).", "r²SCAN relaxation in our DFT code, 128 runs (155 atoms): 96 to 713 s each on 16 vCPUs (AMD EPYC, Intel Xeon).", "HSE06 single point in our DFT code, 4 runs (155 atoms): 552 to 812 s each on 16 vCPUs (AMD EPYC)."]}